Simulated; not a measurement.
{"formula": "AgBi2NpO8", "space_group": "P-1", "property": "electric field gradients and quadrupole couplings", "method": {"name": "r²SCAN", "program": "dft", "known_error": "In our tests on 74 crystals, 83 quadrupole couplings of various elements lay typically 10% from the measured ones, and within 25% four times in five, though small ones can be far off."}, "notes": ["The gradients are for atoms at rest. Vzz is the tensor's principal value of largest size. A coupling is the size of eQVzz/h, for the isotope's tabulated quadrupole moment Q (Stone, IAEA, INDC(NDS)-0833, 2021, and for Bi arXiv:2503.19488). A site's number counts its element's sites in the structure's order. The gradients are calculated with harder PAW data than usual, which can change the gradients at elements other than Bi by about a tenth.", "Spin–orbit coupling is left out, which can move the gradients at and beside Bi and Np. In our tests it moved some heavy elements' by next to nothing, and Bi's in Bi₂Se₃ by over half.", "The remaining notes are on the crystal's structure and ground state.", "Where empty 5f levels set the gap, that in r²SCAN can be far narrower than a hybrid functional's, and we haven't tested it against measurement."], "caution": "Some of these results are doubtful; see the notes after them.", "values": {"sites": {"Ag": {"Vzz_1e21_V_per_m2": -2.21, "asymmetry": 0.63}, "Bi": {"Vzz_1e21_V_per_m2": 29.3, "asymmetry": 0.84, "Vzz_axis": "at 71° to its shortest bond (to O)", "isotope": "209Bi", "quadrupole_coupling_size_MHz": 299, "highest_NQR_line_MHz": 46.8}, "Np": {"Vzz_1e21_V_per_m2": null}, "O1": {"Vzz_1e21_V_per_m2": 3.54, "asymmetry": 0.75, "isotope": "17O", "quadrupole_coupling_size_MHz": 2.19, "highest_NQR_line_MHz": 0.605}, "O2": {"Vzz_1e21_V_per_m2": 11.2, "asymmetry": 0.9, "isotope": "17O", "quadrupole_coupling_size_MHz": 6.95, "highest_NQR_line_MHz": 1.87}, "O3": {"Vzz_1e21_V_per_m2": -10.9, "asymmetry": 0.96, "isotope": "17O", "quadrupole_coupling_size_MHz": 6.73, "highest_NQR_line_MHz": 1.79}, "O4": {"Vzz_1e21_V_per_m2": 4.84, "asymmetry": 0.61, "isotope": "17O", "quadrupole_coupling_size_MHz": 3.0, "highest_NQR_line_MHz": 0.846}}}, "structure": {"cell": {"a": 4.768, "b": 5.085, "c": 7.414, "alpha": 86.71, "beta": 90.61, "gamma": 85.21}, "sites": [["Ag", "1a", 0, 0, 0], ["Bi", "2i", 0.427, 0.4758, 0.7664], ["Np", "1b", 0, 0, 0.5], ["O", "2i", 0.1069, 0.284, 0.3528], ["O", "2i", 0.1868, 0.1321, 0.775], ["O", "2i", 0.2834, 0.6821, 0.0199], ["O", "2i", 0.3378, 0.7888, 0.4475]], "relaxed_in": "r²SCAN", "starting_structure": "a calculated one from the Alexandria database"}, "ground_state": {"method": "r²SCAN", "program": "dft", "energy_above_hull_meV_per_atom": 85, "magnetic_order": "none"}, "notes_on_the_results": {"notes": ["In 10²¹ V/m², Vzz comes out as +60.4 (asymmetry 0.92) at Np. That isn't given as a value, since the f shell may be partly filled, and this calculation can't be relied on for which of its orbitals are filled.", "By Löwdin's projections, Bi's p orbital along the axis of Vzz holds 0.48 electrons, and the two across it 0.53 each on average. These counts move charge from anions to cations, so they compare only between sites with like neighbours, and to about 0.03 electron. In our tests an imbalance of under 0.2 electron followed the gradient poorly.", "Where the asymmetry is near 1, Vzz's sign and axis say little."]}, "run_times": {"this_property": ["r²SCAN single point with electric field gradients (12 atoms, 216 k-points, 800 eV cutoff): 54 s on 16 vCPUs (Intel Xeon).", "r²SCAN single point (12 atoms, 216 k-points): 15 s on 16 vCPUs (Intel Xeon).", "Together these used 18 vCPU-minutes."]}}